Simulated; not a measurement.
{"series": "Responses to fields and strains: Hf0.5Zr0.5O2 with 2 X on cation sites, in a cell of 32 formula units, as a (111) film at +2% strain", "what_changes": "the element X", "about": "These values are gathered from the members' own records, and the series may have further members that aren't given here. A pair of members is compared in the methods that have both. The methods disagree on it if two put it in opposite orders, each by more than any stated margin, and it's otherwise too close to tell if one is within that margin. Signs are counted likewise. A percentage is null where the mean size is within the margin. Agreement between methods doesn't show that they're right.", "quantities": [{"quantity": "the polar phase's static permittivity normal to the film", "methods_and_checks": ["DFT, for one domain at 0 K, from structures that the learned potential PET-MAD proposed. Each functional has its own relaxations. Against measurements, the static permittivity of stress-free cells in r²SCAN+rVV10 had errors of −31 to +145% (8 values) in HfO2 and its alloys and −11 to +27% (6 values) in ZrO2 and its alloys."], "members": [{"member": "Si", "note": "No value in r²SCAN+rVV10. It distorted past our own limits for counting it as that phase, or changed its variant."}, {"member": "Ge", "r²SCAN+rVV10": 27.7, "r²SCAN": 30.4, "PBEsol": 28.8, "LDA": 26.9}, {"member": "Ce", "r²SCAN+rVV10": 25.3, "r²SCAN": 26.4, "PBEsol": 26.8, "LDA": 25.1}, {"member": "Ti", "r²SCAN+rVV10": 26.4, "r²SCAN": 28.0, "PBEsol": 27.8, "LDA": 25.8}, {"member": "Sn", "r²SCAN+rVV10": 23.3, "r²SCAN": 24.5, "PBEsol": 24.7, "LDA": 23.1}], "agreement": {"margin": 0.3, "all methods": {"on_each_member's_sign": {"agree": 4, "disagree": 0}, "on_each_pair's_order": {"agree": 6, "disagree": 0}}, "r²SCAN against r²SCAN+rVV10": {"on_each_member's_sign": {"agree": 4, "disagree": 0}, "on_each_pair's_order": {"agree": 6, "disagree": 0}, "mean_difference": 1.65, "mean_absolute_difference_as_percent_of_the_mean_size": 6.4, "mean_absolute_difference_in_changes_between_members_as_percent_of_their_mean_size": 36.4}, "PBEsol against r²SCAN+rVV10": {"on_each_member's_sign": {"agree": 4, "disagree": 0}, "on_each_pair's_order": {"agree": 6, "disagree": 0}, "mean_difference": 1.35, "mean_absolute_difference_as_percent_of_the_mean_size": 5.3, "mean_absolute_difference_in_changes_between_members_as_percent_of_their_mean_size": 8.4}, "LDA against r²SCAN+rVV10": {"on_each_member's_sign": {"agree": 4, "disagree": 0}, "on_each_pair's_order": {"agree": 6, "disagree": 0}, "mean_difference": -0.45, "mean_absolute_difference_as_percent_of_the_mean_size": 1.8, "mean_absolute_difference_in_changes_between_members_as_percent_of_their_mean_size": 15.4}}}, {"quantity": "the polar phase's e33, in C/m²", "methods_and_checks": ["DFT, for one domain at 0 K, from structures that the learned potential PET-MAD proposed. Each functional has its own relaxations. Signs are for an axis along the polarisation, as counted from the fluorite structure. This quantity wasn't checked against measurements in HfO2 or ZrO2."], "members": [{"member": "Si", "note": "No value in r²SCAN+rVV10. It distorted past our own limits for counting it as that phase, or changed its variant."}, {"member": "Ge", "r²SCAN+rVV10": -2.32, "r²SCAN": -3.8, "PBEsol": -2.19, "LDA": -1.95}, {"member": "Ce", "r²SCAN+rVV10": -1.53, "r²SCAN": -1.52, "PBEsol": -1.44, "LDA": -1.49}, {"member": "Ti", "r²SCAN+rVV10": -1.91, "r²SCAN": -2.07, "PBEsol": -1.78, "LDA": -1.96}, {"member": "Sn", "r²SCAN+rVV10": -2.02, "r²SCAN": -2.11, "PBEsol": -1.92, "LDA": -1.92}], "agreement": {"margin": 0.015, "all methods": {"on_each_member's_sign": {"agree": 4, "disagree": 0}, "on_each_pair's_order": {"agree": 4, "disagree": 1, "too_close_to_tell": 1}}, "r²SCAN against r²SCAN+rVV10": {"on_each_member's_sign": {"agree": 4, "disagree": 0}, "on_each_pair's_order": {"agree": 6, "disagree": 0}, "mean_difference": -0.43, "mean_absolute_difference_as_percent_of_the_mean_size": 22.4, "mean_absolute_difference_in_changes_between_members_as_percent_of_their_mean_size": 183.1}, "PBEsol against r²SCAN+rVV10": {"on_each_member's_sign": {"agree": 4, "disagree": 0}, "on_each_pair's_order": {"agree": 6, "disagree": 0}, "mean_difference": 0.112, "mean_absolute_difference_as_percent_of_the_mean_size": 5.8, "mean_absolute_difference_in_changes_between_members_as_percent_of_their_mean_size": 6.0}, "LDA against r²SCAN+rVV10": {"on_each_member's_sign": {"agree": 4, "disagree": 0}, "on_each_pair's_order": {"agree": 4, "disagree": 1, "too_close_to_tell": 1}, "mean_difference": 0.115, "mean_absolute_difference_as_percent_of_the_mean_size": 7.2, "mean_absolute_difference_in_changes_between_members_as_percent_of_their_mean_size": 53.2}}}, {"quantity": "the polar phase's d33 with its plane clamped, in pm/V", "methods_and_checks": ["DFT, for one domain at 0 K, from structures that the learned potential PET-MAD proposed. Each functional has its own relaxations. Signs are for an axis along the polarisation, as counted from the fluorite structure. This quantity wasn't checked against measurements in HfO2 or ZrO2."], "members": [{"member": "Si", "note": "No value in r²SCAN+rVV10. It distorted past our own limits for counting it as that phase, or changed its variant."}, {"member": "Ge", "r²SCAN+rVV10": -0.51, "r²SCAN": -0.52, "PBEsol": -0.15, "LDA": 0.35}, {"member": "Ce", "r²SCAN+rVV10": -1.71, "r²SCAN": -2.0, "PBEsol": -1.4, "LDA": -0.97}, {"member": "Ti", "r²SCAN+rVV10": -1.45, "r²SCAN": -2.0, "PBEsol": -1.01, "LDA": -0.43}, {"member": "Sn", "r²SCAN+rVV10": -2.1, "r²SCAN": -2.67, "PBEsol": -1.78, "LDA": -1.16}], "agreement": {"margin": 0.05, "all methods": {"on_each_member's_sign": {"agree": 3, "disagree": 1}, "on_each_pair's_order": {"agree": 5, "disagree": 0, "too_close_to_tell": 1}}, "r²SCAN against r²SCAN+rVV10": {"on_each_member's_sign": {"agree": 4, "disagree": 0}, "on_each_pair's_order": {"agree": 5, "disagree": 0, "too_close_to_tell": 1}, "mean_difference": -0.355, "mean_absolute_difference_as_percent_of_the_mean_size": 24.6, "mean_absolute_difference_in_changes_between_members_as_percent_of_their_mean_size": 38.6}, "PBEsol against r²SCAN+rVV10": {"on_each_member's_sign": {"agree": 4, "disagree": 0}, "on_each_pair's_order": {"agree": 6, "disagree": 0}, "mean_difference": 0.358, "mean_absolute_difference_as_percent_of_the_mean_size": 24.8, "mean_absolute_difference_in_changes_between_members_as_percent_of_their_mean_size": 8.5}, "LDA against r²SCAN+rVV10": {"on_each_member's_sign": {"agree": 3, "disagree": 1}, "on_each_pair's_order": {"agree": 6, "disagree": 0}, "mean_difference": 0.89, "mean_absolute_difference_as_percent_of_the_mean_size": 61.7, "mean_absolute_difference_in_changes_between_members_as_percent_of_their_mean_size": 18.3}}}, {"quantity": "the tetragonal phase's static permittivity normal to the film, with its fourfold axis at about 55° to the film's normal", "methods_and_checks": ["DFT, for one domain at 0 K, from structures that the learned potential PET-MAD proposed. Each functional has its own relaxations. Against measurements, the static permittivity of stress-free cells in r²SCAN+rVV10 had errors of −31 to +145% (8 values) in HfO2 and its alloys and −11 to +27% (6 values) in ZrO2 and its alloys."], "members": [{"member": "Si", "note": "In every method the tetragonal cell has distorted with the cell's own period, and only 27 to 30% of the Hf and Zr that could have eight bonds keep them. That can halve its permittivity.", "r²SCAN+rVV10": 25.3, "r²SCAN": 26.0, "PBEsol": 26.4, "LDA": 24.4}, {"member": "Ge", "note": "In every method the tetragonal cell has distorted with the cell's own period, and only 30 to 37% of the Hf and Zr that could have eight bonds keep them. That can halve its permittivity.", "r²SCAN+rVV10": 27.5, "r²SCAN": 28.5, "PBEsol": 28.9, "LDA": 27.1}, {"member": "Ce", "note": "In every method the tetragonal cell has distorted with the cell's own period, and only 10 to 23% of the Hf and Zr that could have eight bonds keep them. That can halve its permittivity.", "r²SCAN+rVV10": 26.1, "r²SCAN": 27.2, "PBEsol": 27.7, "LDA": 26.2}, {"member": "Ti", "note": "In every method the tetragonal cell has distorted with the cell's own period, and only 47% of the Hf and Zr that could have eight bonds keep them. That can halve its permittivity.", "r²SCAN+rVV10": 31.9, "r²SCAN": 35.0, "PBEsol": 32.7, "LDA": 28.5}, {"member": "Sn", "note": "In every method the tetragonal cell has distorted with the cell's own period, and only 43 to 53% of the Hf and Zr that could have eight bonds keep them. That can halve its permittivity.", "r²SCAN+rVV10": 27.4, "r²SCAN": 28.8, "PBEsol": 28.4, "LDA": 26.4}], "agreement": {"margin": 0.3, "all methods": {"on_each_member's_sign": {"agree": 5, "disagree": 0}, "on_each_pair's_order": {"agree": 8, "disagree": 0, "too_close_to_tell": 2}}, "r²SCAN against r²SCAN+rVV10": {"on_each_member's_sign": {"agree": 5, "disagree": 0}, "on_each_pair's_order": {"agree": 9, "disagree": 0, "too_close_to_tell": 1}, "mean_difference": 1.46, "mean_absolute_difference_as_percent_of_the_mean_size": 5.3, "mean_absolute_difference_in_changes_between_members_as_percent_of_their_mean_size": 35.6}, "PBEsol against r²SCAN+rVV10": {"on_each_member's_sign": {"agree": 5, "disagree": 0}, "on_each_pair's_order": {"agree": 9, "disagree": 0, "too_close_to_tell": 1}, "mean_difference": 1.18, "mean_absolute_difference_as_percent_of_the_mean_size": 4.3, "mean_absolute_difference_in_changes_between_members_as_percent_of_their_mean_size": 13.7}, "LDA against r²SCAN+rVV10": {"on_each_member's_sign": {"agree": 5, "disagree": 0}, "on_each_pair's_order": {"agree": 8, "disagree": 0, "too_close_to_tell": 2}, "mean_difference": -1.12, "mean_absolute_difference_as_percent_of_the_mean_size": 4.2, "mean_absolute_difference_in_changes_between_members_as_percent_of_their_mean_size": 52.1}}}, {"quantity": "the monoclinic phase's static permittivity normal to the film, with its long axis (when stress-free) at about 55° to the film's normal, its twofold axis at about 55° to the film's normal and the normal within its obtuse angle", "methods_and_checks": ["DFT, for one domain at 0 K, from structures that the learned potential PET-MAD proposed. Each functional has its own relaxations. Against measurements, the static permittivity of stress-free cells in r²SCAN+rVV10 had errors of −31 to +145% (8 values) in HfO2 and its alloys and −11 to +27% (6 values) in ZrO2 and its alloys."], "members": [{"member": "Si", "r²SCAN+rVV10": 19.8, "r²SCAN": 20.1, "PBEsol": 21.0, "LDA": 20.0}, {"member": "Ge", "r²SCAN+rVV10": 20.2, "r²SCAN": 20.5, "PBEsol": 21.1, "LDA": 20.1}, {"member": "Ce", "r²SCAN+rVV10": 21.7, "r²SCAN": 22.1, "PBEsol": 22.5, "LDA": 21.3}, {"member": "Ti", "r²SCAN+rVV10": 22.2, "r²SCAN": 22.6, "PBEsol": 23.0, "LDA": 21.6}, {"member": "Sn", "r²SCAN+rVV10": 20.1, "r²SCAN": 20.5, "PBEsol": 21.0, "LDA": 19.9}], "agreement": {"margin": 0.2, "all methods": {"on_each_member's_sign": {"agree": 5, "disagree": 0}, "on_each_pair's_order": {"agree": 7, "disagree": 0, "too_close_to_tell": 3}}, "r²SCAN against r²SCAN+rVV10": {"on_each_member's_sign": {"agree": 5, "disagree": 0}, "on_each_pair's_order": {"agree": 9, "disagree": 0, "too_close_to_tell": 1}, "mean_difference": 0.36, "mean_absolute_difference_as_percent_of_the_mean_size": 1.7, "mean_absolute_difference_in_changes_between_members_as_percent_of_their_mean_size": 4.7}, "PBEsol against r²SCAN+rVV10": {"on_each_member's_sign": {"agree": 5, "disagree": 0}, "on_each_pair's_order": {"agree": 7, "disagree": 0, "too_close_to_tell": 3}, "mean_difference": 0.92, "mean_absolute_difference_as_percent_of_the_mean_size": 4.4, "mean_absolute_difference_in_changes_between_members_as_percent_of_their_mean_size": 14.1}, "LDA against r²SCAN+rVV10": {"on_each_member's_sign": {"agree": 5, "disagree": 0}, "on_each_pair's_order": {"agree": 7, "disagree": 0, "too_close_to_tell": 3}, "mean_difference": -0.22, "mean_absolute_difference_as_percent_of_the_mean_size": 1.4, "mean_absolute_difference_in_changes_between_members_as_percent_of_their_mean_size": 29.7}}}]}